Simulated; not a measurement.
{"formula": "PrPt2", "space_group": "Fd-3m", "property": "relaxed structure and ground state", "method": {"name": "r²SCAN+D3", "program": "our DFT code", "in_general": "The crystal is relaxed with density functional theory in our DFT code, a plane-wave PAW code, using r²SCAN+D3, with spin. That is r²SCAN, a meta-GGA functional, with the D3(BJ) correction for dispersion forces. DFT starts from a learned potential's guess (PET-MAD or PET-OMat) where that lies near the starting structure, and from the starting structure too where the guess goes far. A few collinear magnetic orders are tried wherever a moment survives, and the relaxation keeps the starting symmetry unless such an order lowers it. All this is at 0 K, for perfectly ordered crystals, without zero-point energy, spin–orbit coupling or a Hubbard U. D3 adds an attraction between pairs of atoms, whose strength goes by their elements and their numbers of neighbours. It is used with Becke–Johnson damping and without its three-body term. D4 has one, but its pair terms differ too, since they depend on charges and have other fitted numbers. In the binding between layers, chains or molecules, that difference outweighed the triples in about half of 38 crystals that we compared. For some elements the pairs' strength can change abruptly with the number of neighbours, which put steps of up to 75 meV per atom in the energies of their measured crystals as we scaled the cells. Such steps turned up with Cr, Mn, Fe, Co, Ni, Ge, Mo, Tc, Ru, Pd, In, Sn, W, Re, Tl and Pb, though seldom with some of them.", "caveats": ["Holding 4f in the core leaves false steps in formation energy. Beyond La's own error against measurement, our sesquioxides in plain r²SCAN are bound too weakly by 0.4 eV for each Pr, 0.25 for Nd and 0.1 for Sm, and too strongly by up to 0.1 for Tb to Er and 0.2 for Tm.", "The steps are smaller in alloys. The energy above competing phases mostly cancels these steps. A frozen 4f shell overstates the lanthanides' contraction. In our r²SCAN tests against measured cells, insulators' volumes were typically 2% too large with Pr or Nd and 1 to 2% too small with Dy to Tm, against 0.5% too large with Y, La or Lu.", "Our PAW files hold the 4f electrons of Pr in the core, as those of a trivalent ion, so its 4f moments and levels are left out unless a method treats that shell by name."]}, "notes": ["Pr is calculated as trivalent, with its 4f electrons held in the core, so their moment and levels are left out. Its PAW file is pslibrary's, regenerated by Quantum ESPRESSO 7.5's atomic code with an added f projector that was set by agreement with VASP.", "Holding 4f in the core leaves false steps in formation energy. Beyond La's own error against measurement, our sesquioxides in plain r²SCAN are bound too weakly by 0.4 eV for each Pr, 0.25 for Nd and 0.1 for Sm, and too strongly by up to 0.1 for Tb to Er and 0.2 for Tm. Gd's and Lu's, with 4f in the valence, are 0.15 and 0.2 too weak on that scale. The steps are smaller in alloys. The energy above competing phases mostly cancels these steps. A frozen 4f shell overstates the lanthanides' contraction. In our r²SCAN tests against measured cells, insulators' volumes were typically 2% too large with Pr or Nd and 1 to 2% too small with Dy to Tm, against 0.5% too large with Y, La or Lu."], "structure": {"origin_choice": 2, "cell": {"a": 7.751}, "sites": [["Pr", "8a", 0.125, 0.125, 0.125], ["Pt", "16d", 0.5, 0.5, 0.5]], "relaxed_in": "r²SCAN+D3", "starting_structure": "a measured one from the Crystallography Open Database", "before_relaxation": {"space_group": "Fd-3m", "origin_choice": 2, "cell": {"a": 7.709}, "sites": [["Pr", "8a", 0.125, 0.125, 0.125], ["Pt", "16d", 0.5, 0.5, 0.5]]}}, "values": {"volume_Å3_per_atom": 19.4, "density_g_per_cm3": 15.15, "formation_energy_eV_per_atom": -1.107, "band_gap_eV": 0.0, "magnetic_order_without_4f_moments": "none"}, "measured": ["Measured at an unlisted temperature: a = 7.709 Å (Cryst. Electr. Field Eff. f-Electron Magn., Proc. 4th Int. Conf. 1981, 13, 1982; COD 1538203). The relaxed volume is 1.6% larger."], "notes_on_the_results": {"notes": ["Relaxed PrPt₂: space group Fd-3m, 6 atoms in the primitive cell, 19.40 Å³ per atom, 15.15 g/cm³", "Neighbours: Pr has 12 Pt at 3.21 Å and 4 Pr at 3.36 Å. Pt has 6 Pt at 2.74 Å and 6 Pr at 3.21 Å [icosahedron].", "Formation energy: −1.107 eV per atom, from double hcp Pr (space group P6_3/mmc) and fcc Pt (space group Fm-3m).", "Magnetism: no moments. No lower state came from starting with parallel spins. Pr's 4f moment is left out, since its 4f electrons are held in the core.", "Band gap (r²SCAN+D3): none, so it is a metal. Its electrons could fill whole bands, but these overlap the next by at least 0.70 eV. The density of states at the Fermi level, averaged over about 0.1 eV, is 0.27 per eV per atom."]}, "run_times": {"this_calculation": ["The learned potential PET-OMat, first guess at the structure, which DFT may not use (6 atoms): 7 s on 4 vCPUs (Intel Xeon).", "Our DFT code, r²SCAN+D3 single point, 5 runs (6 atoms): from 4 s (7×7×7 k-mesh, spin-polarised, light settings) to 5 s (9×9×9 k-mesh) on 4 vCPUs (AMD EPYC), summing to 22 s.", "Our DFT code, r²SCAN+D3 relaxation (6 atoms, 7×7×7 k-mesh, 5 steps): 5 s on 4 vCPUs (AMD EPYC).", "Our DFT code, r²SCAN+D3 single point with band energies (6 atoms, 7×7×7 k-mesh, bands at 72 k-points): 5 s on 4 vCPUs (AMD EPYC).", "s-dftd3, D3 dispersion energies at several volumes (6 atoms): 1 s on 4 vCPUs (AMD EPYC).", "Together these used 2.7 vCPU-minutes."]}}